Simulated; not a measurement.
{"material": "amorphous Si₅₉B₂₃Ti₁₈ oxide", "nominal_atomic_percent": {"B": 7.97, "O": 65.34, "Si": 20.45, "Ti": 6.24}, "how_its_cells_were_made": "The learned potential PET-MAD-S 1.6 cooled 6 melts of about 100 atoms (starting temperature 4200 to 4500 K) at 120 K/ps, with its pressure corrected to DFT's, to 45% of their starting temperature, and then to 300 K in a few ps. VASP, in r²SCAN+rVV10 without spin, then relaxed each glass's atoms and volume at 0 K. Springs kept the hot anions from pairing. So fast a quench leaves more disorder than a real glass has, and the composition may really crystallise or unmix.", "cell": "Number 6 of 6. One cell's values scatter about the glass's.", "atoms_in_the_cell": {"B": 8, "O": 64, "Si": 20, "Ti": 6}, "structure": {"method": "A learned potential's quench, last relaxed in r²SCAN+rVV10 by our DFT code.", "cubic_cell_side_angstrom": 11.286, "positions_angstrom": {"B": [[8.23, 0.71, 6.59], [8.41, 6.11, 2.5], [7.39, 10.47, 4.67], [8.87, 7.9, 8.27], [10.46, 6.88, 3.58], [1.25, 7.3, 11.04], [3.05, 5.74, 10.48], [9.26, 10.29, 8.12]], "O": [[10.23, 9.45, 2.1], [4.28, 9.64, 9.0], [6.0, 9.38, 1.47], [5.46, 3.91, 2.41], [2.23, 4.96, 9.73], [9.76, 7.44, 7.33], [9.73, 5.99, 2.81], [5.4, 2.97, 10.71], [0.44, 1.86, 10.17], [0.31, 7.43, 3.07], [3.68, 5.42, 3.73], [7.46, 11.12, 5.87], [1.1, 6.0, 7.66], [10.46, 3.12, 4.48], [8.38, 2.03, 6.25], [1.3, 2.82, 2.86], [1.21, 1.61, 5.2], [5.31, 7.01, 4.95], [2.57, 6.85, 11.14], [8.38, 6.98, 9.12], [8.15, 10.89, 3.61], [3.69, 9.56, 0.26], [9.47, 2.96, 11.03], [4.94, 3.92, 8.29], [7.47, 1.38, 10.41], [1.44, 9.83, 2.62], [7.7, 7.25, 2.78], [5.46, 8.73, 6.87], [4.36, 5.4, 10.54], [2.44, 2.09, 0.54], [10.56, 10.1, 8.47], [10.84, 0.82, 3.29], [7.78, 5.08, 1.86], [8.42, 9.21, 8.27], [10.09, 7.19, 4.84], [8.97, 5.1, 6.05], [1.3, 8.52, 6.87], [3.46, 8.19, 3.65], [3.43, 7.35, 8.0], [2.54, 0.12, 10.16], [1.67, 0.06, 7.32], [0.79, 8.23, 0.61], [5.3, 1.12, 8.89], [5.78, 7.44, 9.1], [0.38, 6.76, 10.12], [11.02, 4.31, 9.34], [3.56, 1.7, 6.43], [2.85, 10.82, 5.04], [4.95, 6.41, 1.75], [7.63, 7.39, 5.96], [0.54, 3.89, 0.57], [5.29, 0.39, 0.19], [2.99, 4.43, 1.51], [2.66, 6.65, 5.64], [7.51, 2.5, 1.49], [6.77, 5.08, 9.81], [2.77, 2.42, 9.13], [6.57, 9.37, 4.56], [4.14, 10.9, 2.47], [7.1, 7.24, 0.06], [9.2, 0.6, 0.95], [1.8, 9.12, 9.54], [8.89, 0.24, 7.68], [7.61, 3.52, 3.94]], "Si": [[2.04, 1.62, 10.33], [0.8, 5.51, 9.17], [4.82, 10.41, 1.09], [3.1, 9.91, 10.1], [6.99, 6.69, 9.85], [4.74, 8.29, 8.23], [4.29, 5.03, 2.29], [5.86, 1.43, 10.39], [1.82, 3.32, 1.42], [8.43, 1.88, 0.32], [0.33, 2.1, 3.94], [10.99, 3.26, 10.6], [9.11, 6.72, 6.03], [0.39, 8.72, 2.08], [2.32, 0.74, 5.99], [7.07, 3.74, 2.43], [3.76, 6.83, 4.49], [5.34, 4.33, 9.82], [6.27, 8.14, 5.59], [2.11, 7.13, 7.06]], "Ti": [[8.86, 3.46, 5.24], [0.99, 9.83, 8.05], [9.58, 11.07, 2.51], [3.0, 9.93, 3.49], [6.33, 7.6, 1.61], [4.17, 2.28, 8.05]]}}, "density": {"method": "The volume that VASP's r²SCAN+rVV10 gave after the learned potential's quench.", "known_error": "It was 4% from the measured density (root mean square) in 45 oxide glasses and dense films.", "g_per_cm3": 2.26}, "thermal_conductivity": {"method": "Calculated by the harmonic theory of Allen and Feldman, in r²SCAN+rVV10 without spin, by our plane-wave PAW DFT code. That relaxed the cell's atoms again at its volume, to 0.003 eV/Å, and found its force constants by perturbation theory, at 500 eV and Γ. They were interpolated to 4×4×4 wavevectors, with the long-ranged forces of the Born charges. A mode's diffusivity sums its couplings to the others by the heat flux, and we gave that sum's delta function a Gaussian's standard deviation of 1.5 meV, which is four spacings of the lower half of the modes. The modes have Bose–Einstein statistics, and the structure is frozen at every temperature. Anharmonicity, the long free paths of sound waves, any electrons' heat and a film's interfaces are left out.", "known_error": "It usually reads low, and it failed its check on films. For about 55 bulk oxide glasses at room temperature, it gave a median 0.8 of the measured value, and 0.65 to 1.1 for eight in ten. About a quarter of those were measured as diffusivities, which we multiplied by our own heat capacities. For 19 oxide and nitride films the median was 0.8 too, but that range was 0.5 to 1.6, and it predicted the changes between one laboratory's films no better than assuming none. In–Zn and In–Ga–Zn oxides read 0.45 to 0.75, and no oxide of Hf or Zr could be checked. Other temperatures are nearly unchecked, and the cold values can be much lower still, as Si₃N₄'s was at 100 K.", "at_300_k_w_per_m_k": 0.776, "along_x_y_and_z_at_300_k_w_per_m_k": [0.745, 0.828, 0.754], "by_temperature_w_per_m_k": {"100 K": 0.436, "150 K": 0.57, "200 K": 0.661, "250 K": 0.726, "300 K": 0.776, "400 K": 0.847, "500 K": 0.893, "600 K": 0.925}}, "dielectric_response": {"method": "Perturbation theory in r²SCAN+rVV10 by our DFT code, on a shifted 2×2×2 mesh, with the ions' part from the harmonic modes at Γ. One soft mode can dominate that part in a cell.", "known_error": "These weren't themselves checked against measurements. In 356 oxide cells both constants were a median 2% above those of a method in VASP, whose static constant erred by about 25% against measured oxides. That one was 1.6 to 1.8 times too high for five of nine films with much La or Zr, and only 0.4 to 0.6 of the four highest measured constants, those of Nb₂O₅, SrTa₂O₆, LaLuO₃ and a bismuth borate.", "electronic_dielectric_constant": 2.4, "static_dielectric_constant": 4.32, "mean_born_charges_e": {"B": 2.37, "O": -1.71, "Si": 3.44, "Ti": 3.61}}, "run_times": ["r²SCAN+rVV10 relaxation, perturbation theory with a field and Allen–Feldman sums in our DFT code (98 atoms): 497 s on 16 vCPUs (AMD EPYC)."]}